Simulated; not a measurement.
{"formula": "Ti5Fe7", "space_group": "P-3m1", "property": "magnetic ground state among collinear orders", "method": {"name": "r²SCAN", "program": "dft", "known_error": "On metals of V to Ni other than oxides and halides in our tests, it told rightly whether a magnet has a net moment or is an antiferromagnet in 82 of 96, made strong magnets' net moments 14% too large on average, and gave moments to 13 of 22 that have no magnetic order. Its competing phases and elements may have used any of our builds. Put on one zero, their energies agreed within 0.13 meV per atom in nine of ten, but about one magnetic run in fifty ended in another state."}, "notes": ["The moments are spins alone, and a site's is that within a sphere whose radius is about 0.4 of its atom's shortest bond.", "A label such as Ti1 counts that element's sites, in the structure's order.", "The polarisation is averaged over about 0.1 eV.", "Moments that are too large can reverse the polarisation's sign, as they do in iron.", "r²SCAN puts the magnetic metals Cr, Fe and Co too low in energy beside many of their compounds, so one that has been made can seem unstable, most of all where that element is among its competing phases.", "In our tests r²SCAN made most magnetic metals' net moments too large, a few by over half. A weak moment can be several times too large, and even a large one may not be real."], "caution": "Some of these results are doubtful; see the notes after them.", "values": {"magnetic_order": "ferrimagnetic", "kind_of_order_is_decided_in_this_method": true, "net_moment_μB_per_formula_unit": 10.19, "magnetisation_T": 0.73, "site_moments_μB": {"Ti1": -0.69, "Ti2": -0.86, "Ti3": -0.97, "Fe1": 2.49, "Fe2": 2.38}, "spin_polarisation_at_fermi_level_percent": 7, "list_of_orders": [{"order": "the ground state's order (spins opposed in none of the Fe2–Fe2 pairs at 2.38 Å, none of the Fe1–Fe2 pairs at 2.42 Å, all of the Fe2–Ti3 pairs at 2.78 Å and none of the Fe2–Fe2 pairs at 4.29 Å)", "energy_meV_per_magnetic_atom": 0}, {"order": "spins opposed in none of the Fe2–Fe2 pairs at 2.38 Å, none of the Fe1–Fe2 pairs at 2.42 Å, all of the Fe2–Ti3 pairs at 2.78 Å and all of the Fe2–Fe2 pairs at 4.29 Å", "energy_meV_per_magnetic_atom": 14.3}, {"order": "spins opposed in none of the Fe2–Fe2 pairs at 2.38 Å, half of the Fe1–Fe2 pairs at 2.42 Å, none of the Fe2–Ti3 pairs at 2.78 Å and all of the Fe2–Fe2 pairs at 4.29 Å (0.5 μB on only half of the Ti)", "energy_meV_per_magnetic_atom": 106}]}, "structure": {"cell": {"a": 4.878, "c": 7.942}, "sites": [["Ti", "1a", 0, 0, 0], ["Ti", "2d", "1/3", "2/3", 0.0668], ["Ti", "2d", "1/3", "2/3", 0.4405], ["Fe", "1b", 0, 0, 0.5], ["Fe", "6i", 0.1705, 0.8295, 0.7453]], "relaxed_in": "r²SCAN", "starting_structure": "a guess, made by putting other elements into another crystal's structure, and relaxing or resizing it with learned potentials"}, "ground_state": {"method": "r²SCAN", "program": "dft", "energy_above_hull_meV_per_atom": 55}, "notes_on_the_results": {"notes": ["By their coarse meshes of k-points, the list's energies can be several meV off.", "This is the lowest state found from 58 collinear starts. The list's distances and energies, per Fe, are from rougher runs with fewer k-points, on the structure relaxed from parallel spins. Some spins of a parallel start turned over by themselves, so there is no relaxed parallel state to compare with. The list leaves out further states, from +148 up."]}}